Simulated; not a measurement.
{"formula": "PdGa", "space_group": "P2_13", "property": "sound speeds, the Debye temperature, and rough estimates of the thermal conductivity", "method": {"name": "Christoffel's equation for sound, starting from the crystal as relaxed in optB88-vdW", "program": "VASP 6.6.1", "run_in": "optB88-vdW", "by_quantity": ["Debye temperature, longitudinal speed of sound, transverse speed of sound: optB88-vdW, from the elastic constants"], "in_general": "The elastic constants, from strained cells in the ground state's own method, give the speeds and the Debye temperature. Cahill's model gives the conductivity of a glass, and Slack's formula a rough one for the crystal, with no scattering calculated and the anharmonicity guessed from Poisson's ratio. In our test on 51 measured crystals, with r²SCAN's elastic constants, Slack's was typically off by a factor of 2.6, either way. The ground state's own program gives the stresses. Our own scripts fit the elastic constants to them, and apply the published formulas."}, "structure": {"cell": {"a": 4.968}, "sites": [["Pd", "4a", 0.3596, 0.3596, 0.3596], ["Ga", "4a", 0.6579, 0.6579, 0.6579]], "relaxed_in": "optB88-vdW", "starting_structure": "a measured one from the Crystallography Open Database"}, "values": {"longitudinal_sound_speed_of_a_polycrystal_in_km/s": 4.41, "shear_sound_speed_of_a_polycrystal_in_km/s": 2.22, "Debye_mean_of_the_sound_speeds_in_km/s": 2.48, "highest_sound_speed_in_any_direction_in_km/s": 4.43, "lowest_sound_speed_in_any_direction_in_km/s": 2.2, "acoustic_impedance_of_a_polycrystal_in_MRayl": 42.1, "Debye_temperature_from_the_elastic_constants_in_K": 298, "least_lattice_thermal_conductivity_at_300_K_by_Cahill's_model_in_W/(m_K)": 0.74, "lattice_thermal_conductivity_at_300_K_by_Slack's_formula_in_W/(m_K)": null}, "notes_on_the_results": {"notes": ["Sound, from the elastic constants by VASP's optB88-vdW: in a polycrystal 4.41 km/s lengthwise and 2.22 in shear, from a bulk modulus of 123 GPa, a shear modulus of 46.8 GPa and a density of 9.54 g/cm³. Its acoustic impedance is 42.1 MRayl.", "The three waves' speeds in km/s are 4.43, 2.20 and 2.20 along a. Over all directions they range from 2.20 to 4.43.", "Debye temperature: 298 K, from a mean speed of 2.48 km/s, which is over the single crystal's directions and weights the slowest waves most.", "Cahill's model gives 0.74 W/(m K) at 300 K for the conductivity that its lattice would have as a glass, which is roughly the least that it could have.", "In optB88-vdW it is a metal, whose electrons carry and scatter heat, so Slack's estimate is left out."]}, "run_times": {"this_calculation": ["The learned potential PET-OMat, finite-difference Hessian to precondition DFT's relaxation, 2 runs (8 atoms): 11 s each on 4 vCPUs (AMD EPYC).", "VASP, optB88-vdW relaxation in a fixed cell for the elastic constants, 2 runs (8 atoms, 14×14×14 k-mesh): 66 min (3 steps) and 82 min (4 steps) on 16 vCPUs (Intel Xeon).", "Together these used 40 vCPU-hours."]}}